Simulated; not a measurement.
{"material": "amorphous Ge₅₅Ta₄₅ oxide", "nominal_atomic_percent": {"Ge": 17.05, "O": 68.99, "Ta": 13.95}, "how_its_cells_were_made": "The learned potential PET-MAD-S 1.6 cooled 6 melts of about 100 atoms (starting temperature 3900 to 4300 K) at 85 to 94 K/ps, with its pressure corrected to DFT's, to 45% of their starting temperature, and then to 300 K in a few ps. VASP, in r²SCAN+rVV10 without spin, then relaxed each glass's atoms and volume at 0 K. Springs kept the hot anions from pairing. So fast a quench leaves more disorder than a real glass has, and the composition may really crystallise or unmix.", "cell": "Number 4 of 6. One cell's values scatter about the glass's.", "atoms_in_the_cell": {"Ge": 17, "O": 69, "Ta": 14}, "structure": {"method": "A learned potential's quench, last relaxed in r²SCAN+rVV10 by our DFT code.", "cubic_cell_side_angstrom": 11.166, "positions_angstrom": {"Ge": [[1.74, 4.34, 2.6], [5.33, 9.99, 9.69], [6.94, 1.0, 2.78], [0.37, 10.76, 7.55], [5.34, 3.91, 6.33], [8.06, 4.16, 7.66], [6.1, 9.21, 2.27], [7.94, 2.4, 0.19], [9.32, 7.07, 6.98], [3.95, 9.9, 6.04], [4.71, 6.59, 10.78], [7.64, 1.97, 5.55], [0.12, 10.23, 1.95], [3.02, 1.68, 7.07], [1.11, 6.17, 11.15], [9.65, 5.67, 9.86], [7.88, 7.64, 0.26]], "O": [[10.43, 0.72, 6.77], [1.71, 7.46, 4.5], [4.57, 0.34, 9.39], [5.57, 4.96, 2.71], [7.66, 8.87, 1.6], [8.9, 8.8, 10.36], [8.74, 3.88, 2.77], [8.2, 1.2, 1.54], [2.44, 10.78, 11.03], [4.6, 4.92, 0.1], [1.81, 9.75, 2.31], [10.69, 5.83, 3.8], [3.87, 3.08, 6.28], [1.36, 2.16, 10.79], [8.28, 8.44, 6.57], [8.8, 6.65, 1.55], [7.03, 0.45, 6.07], [11.05, 4.47, 6.28], [2.99, 10.0, 4.59], [6.73, 3.54, 0.51], [6.81, 10.22, 10.57], [0.09, 2.79, 8.26], [8.75, 2.82, 6.65], [3.38, 8.66, 7.13], [10.6, 6.9, 10.95], [7.6, 1.4, 10.0], [10.66, 7.2, 5.93], [1.62, 1.97, 6.01], [9.03, 4.1, 9.1], [5.91, 9.33, 8.16], [5.64, 2.08, 2.53], [10.06, 6.94, 8.58], [0.35, 3.33, 2.24], [10.48, 2.44, 4.49], [9.6, 2.95, 0.45], [10.47, 9.95, 8.74], [1.83, 0.3, 8.17], [4.0, 8.94, 10.12], [5.12, 5.55, 5.64], [10.78, 9.4, 3.42], [1.42, 5.75, 1.62], [10.84, 0.71, 2.26], [8.11, 10.73, 8.14], [11.11, 4.7, 10.4], [6.34, 3.91, 7.8], [7.68, 6.25, 4.24], [6.48, 3.21, 5.16], [8.26, 5.68, 6.83], [5.49, 7.87, 3.3], [3.63, 7.32, 0.82], [4.12, 0.38, 6.59], [6.53, 10.58, 3.3], [1.28, 8.37, 8.84], [1.36, 8.13, 0.18], [8.23, 1.52, 3.95], [6.11, 7.5, 0.16], [4.64, 9.81, 1.51], [3.23, 3.6, 2.22], [0.72, 9.71, 6.15], [4.15, 2.14, 0.19], [3.09, 2.42, 8.65], [8.07, 6.2, 10.32], [1.87, 4.75, 4.28], [5.57, 9.37, 5.61], [2.17, 6.08, 9.81], [10.77, 9.99, 0.32], [10.05, 0.97, 9.97], [2.08, 6.19, 6.94], [4.48, 6.66, 9.02]], "Ta": [[10.93, 2.65, 10.09], [5.82, 6.18, 3.99], [2.78, 7.28, 8.32], [1.27, 9.2, 4.44], [10.0, 2.34, 2.69], [9.05, 5.67, 3.06], [0.85, 5.86, 5.46], [3.03, 9.15, 0.72], [11.05, 2.5, 6.35], [8.57, 10.84, 9.85], [3.06, 1.23, 10.15], [4.92, 3.49, 1.31], [7.02, 9.82, 6.76], [11.01, 8.64, 10.11]]}}, "density": {"method": "The volume that VASP's r²SCAN+rVV10 gave after the learned potential's quench.", "known_error": "It was 4% from the measured density (root mean square) in 45 oxide glasses and dense films.", "g_per_cm3": 5.81}, "thermal_conductivity": {"method": "Calculated by the harmonic theory of Allen and Feldman, in r²SCAN+rVV10 without spin, by our plane-wave PAW DFT code. That relaxed the cell's atoms again at its volume, to 0.003 eV/Å, and found its force constants by perturbation theory, at 500 eV and Γ. They were interpolated to 4×4×4 wavevectors, with the long-ranged forces of the Born charges. A mode's diffusivity sums its couplings to the others by the heat flux, and we gave that sum's delta function a Gaussian's standard deviation of 1.1 meV, which is four spacings of the lower half of the modes. The modes have Bose–Einstein statistics, and the structure is frozen at every temperature. Anharmonicity, the long free paths of sound waves, any electrons' heat and a film's interfaces are left out.", "known_error": "It usually reads low, and it failed its check on films. For about 55 bulk oxide glasses at room temperature, it gave a median 0.8 of the measured value, and 0.65 to 1.1 for eight in ten. About a quarter of those were measured as diffusivities, which we multiplied by our own heat capacities. For 19 oxide and nitride films the median was 0.8 too, but that range was 0.5 to 1.6, and it predicted the changes between one laboratory's films no better than assuming none. In–Zn and In–Ga–Zn oxides read 0.45 to 0.75, and no oxide of Hf or Zr could be checked. Other temperatures are nearly unchecked, and the cold values can be much lower still, as Si₃N₄'s was at 100 K.", "at_300_k_w_per_m_k": 0.629, "along_x_y_and_z_at_300_k_w_per_m_k": [0.622, 0.683, 0.583], "by_temperature_w_per_m_k": {"100 K": 0.359, "150 K": 0.468, "200 K": 0.54, "250 K": 0.591, "300 K": 0.629, "400 K": 0.681, "500 K": 0.712, "600 K": 0.732}}, "dielectric_response": {"method": "Perturbation theory in r²SCAN+rVV10 by our DFT code, on a shifted 2×2×2 mesh, with the ions' part from the harmonic modes at Γ. One soft mode can dominate that part in a cell.", "known_error": "These weren't themselves checked against measurements. In 356 oxide cells both constants were a median 2% above those of a method in VASP, whose static constant erred by about 25% against measured oxides. That one was 1.6 to 1.8 times too high for five of nine films with much La or Zr, and only 0.4 to 0.6 of the four highest measured constants, those of Nb₂O₅, SrTa₂O₆, LaLuO₃ and a bismuth borate.", "electronic_dielectric_constant": 3.59, "static_dielectric_constant": 12.1, "mean_born_charges_e": {"Ge": 3.77, "O": -2.12, "Ta": 5.9}}, "run_times": ["r²SCAN+rVV10 relaxation, perturbation theory with a field and Allen–Feldman sums in our DFT code (100 atoms): 508 s on 16 vCPUs (AMD EPYC)."]}